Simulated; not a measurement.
{"series": "Ions by the loss of I from SiHBrₙI, in the gas", "what_changes": "the number of Br ligands, n", "about": "These values are gathered from the members' own records, and the series may have further members that aren't given here. A pair of members is compared in the methods that have both. The methods disagree on it if two put it in opposite orders, each by more than any stated margin, and it's otherwise too close to tell if one is within that margin. Signs are counted likewise. A percentage is null where the mean size is within the margin. Agreement between methods doesn't show that they're right.", "quantities": [{"quantity": "the threshold at 0 K of dissociative attachment, with the electron on what is lost, in eV", "methods_and_checks": ["A threshold is the least energy that an electron has to bring for the parts at rest, with no barrier or resonance calculated, and a negative one means that the step gives out energy. Single points in PySCF, in a triple-zeta basis with diffuse functions (quadruple zeta for CCSD(T)), on ωB97X-D3(BJ) structures, with a shared spin–orbit shift and, unless the value is vertical, zero-point energy. A member may never have been made. Each ion has the lowest form that any start reached. Other isomers weren't searched for, and may lie lower. Thresholds of attachment aren't checked against measurements."], "members": [{"member": "e⁻ + SiHI → SiH + I⁻", "ωB97M-V": 0.06, "PBE0-D3(BJ)": 0.08, "r²SCAN-D4": 0.03, "B2GP-PLYP-D3(BJ)": 0.07, "CCSD(T)": 0.0}, {"member": "e⁻ + SiHBrI → SiHBr + I⁻", "ωB97M-V": -1.22, "PBE0-D3(BJ)": -0.83, "r²SCAN-D4": -0.77, "B2GP-PLYP-D3(BJ)": -0.95, "CCSD(T)": -1.14}, {"member": "e⁻ + SiHBr2I → SiHBr2 + I⁻", "ωB97M-V": 0.11, "PBE0-D3(BJ)": 0.06, "r²SCAN-D4": -0.05, "B2GP-PLYP-D3(BJ)": 0.13, "CCSD(T)": 0.08}], "agreement": {"margin": 0.05, "all methods": {"on_each_member's_sign": {"agree": 1, "disagree": 0, "too_close_to_tell": 2}, "on_each_pair's_order": {"agree": 2, "disagree": 1}}, "PBE0-D3(BJ) against ωB97M-V": {"on_each_member's_sign": {"agree": 3, "disagree": 0}, "on_each_pair's_order": {"agree": 2, "disagree": 0, "too_close_to_tell": 1}, "mean_difference": 0.12, "mean_absolute_difference_as_percent_of_the_mean_size": 33.1, "mean_absolute_difference_in_changes_between_members_as_percent_of_their_mean_size": 33.1}, "r²SCAN-D4 against ωB97M-V": {"on_each_member's_sign": {"agree": 1, "disagree": 0, "too_close_to_tell": 2}, "on_each_pair's_order": {"agree": 2, "disagree": 0, "too_close_to_tell": 1}, "mean_difference": 0.0867, "mean_absolute_difference_as_percent_of_the_mean_size": 46.0, "mean_absolute_difference_in_changes_between_members_as_percent_of_their_mean_size": 45.9}, "B2GP-PLYP-D3(BJ) against ωB97M-V": {"on_each_member's_sign": {"agree": 3, "disagree": 0}, "on_each_pair's_order": {"agree": 2, "disagree": 0, "too_close_to_tell": 1}, "mean_difference": 0.1, "mean_absolute_difference_as_percent_of_the_mean_size": 21.6, "mean_absolute_difference_in_changes_between_members_as_percent_of_their_mean_size": 19.5}, "CCSD(T) against ωB97M-V": {"on_each_member's_sign": {"agree": 2, "disagree": 0, "too_close_to_tell": 1}, "on_each_pair's_order": {"agree": 2, "disagree": 0, "too_close_to_tell": 1}, "mean_difference": -0.00333, "mean_absolute_difference_as_percent_of_the_mean_size": 12.2, "mean_absolute_difference_in_changes_between_members_as_percent_of_their_mean_size": 10.5}}}, {"quantity": "the threshold at 0 K of dissociative ionisation, in eV", "methods_and_checks": ["A threshold is the least energy that an electron has to bring for the parts at rest, with no barrier or resonance calculated, and a negative one means that the step gives out energy. Single points in PySCF, in a triple-zeta basis with diffuse functions (quadruple zeta for CCSD(T)), on ωB97X-D3(BJ) structures, with a shared spin–orbit shift and, unless the value is vertical, zero-point energy. A member may never have been made. Each ion has the lowest form that any start reached. Other isomers weren't searched for, and may lie lower. The check that follows covers only the members that are marked as within it. On 16 measured thresholds of dissociative ionisation (of halomethanes, three hydrides and three carbonyls), ωB97M-V is off by a mean of 0.25 eV (2.1%), which passes the limit of 3% that was set beforehand, as do its trends."], "members": [{"member": "e⁻ + SiHI → SiH⁺ + I + 2 e⁻", "ωB97M-V": 10.71, "PBE0-D3(BJ)": 11.13, "r²SCAN-D4": 11.24, "B2GP-PLYP-D3(BJ)": 10.85, "CCSD(T)": 10.86}, {"member": "e⁻ + SiHBrI → SiHBr⁺ + I + 2 e⁻", "ωB97M-V": 10.72, "PBE0-D3(BJ)": 11.0, "r²SCAN-D4": 10.99, "B2GP-PLYP-D3(BJ)": 10.84, "CCSD(T)": 10.84}, {"member": "e⁻ + SiHBr2I → SiHBr2⁺ + I + 2 e⁻", "ωB97M-V": 10.59, "PBE0-D3(BJ)": 10.75, "r²SCAN-D4": 10.7, "B2GP-PLYP-D3(BJ)": 10.64, "CCSD(T)": 10.64}], "agreement": {"margin": 0.05, "all methods": {"on_each_member's_sign": {"agree": 3, "disagree": 0}, "on_each_pair's_order": {"agree": 2, "disagree": 0, "too_close_to_tell": 1}}, "PBE0-D3(BJ) against ωB97M-V": {"on_each_member's_sign": {"agree": 3, "disagree": 0}, "on_each_pair's_order": {"agree": 2, "disagree": 0, "too_close_to_tell": 1}, "mean_difference": 0.287, "mean_absolute_difference_as_percent_of_the_mean_size": 2.7, "mean_absolute_difference_in_changes_between_members_as_percent_of_their_mean_size": 200.0}, "r²SCAN-D4 against ωB97M-V": {"on_each_member's_sign": {"agree": 3, "disagree": 0}, "on_each_pair's_order": {"agree": 2, "disagree": 0, "too_close_to_tell": 1}, "mean_difference": 0.303, "mean_absolute_difference_as_percent_of_the_mean_size": 2.8, "mean_absolute_difference_in_changes_between_members_as_percent_of_their_mean_size": 323.1}, "B2GP-PLYP-D3(BJ) against ωB97M-V": {"on_each_member's_sign": {"agree": 3, "disagree": 0}, "on_each_pair's_order": {"agree": 2, "disagree": 0, "too_close_to_tell": 1}, "mean_difference": 0.103, "mean_absolute_difference_as_percent_of_the_mean_size": 1.0, "mean_absolute_difference_in_changes_between_members_as_percent_of_their_mean_size": 69.2}, "CCSD(T) against ωB97M-V": {"on_each_member's_sign": {"agree": 3, "disagree": 0}, "on_each_pair's_order": {"agree": 2, "disagree": 0, "too_close_to_tell": 1}, "mean_difference": 0.107, "mean_absolute_difference_as_percent_of_the_mean_size": 1.0, "mean_absolute_difference_in_changes_between_members_as_percent_of_their_mean_size": 76.9}}}, {"quantity": "the threshold at 0 K of dissociative attachment, with the electron on what remains, in eV", "methods_and_checks": ["A threshold is the least energy that an electron has to bring for the parts at rest, with no barrier or resonance calculated, and a negative one means that the step gives out energy. Single points in PySCF, in a triple-zeta basis with diffuse functions (quadruple zeta for CCSD(T)), on ωB97X-D3(BJ) structures, with a shared spin–orbit shift and, unless the value is vertical, zero-point energy. A member may never have been made. Each ion has the lowest form that any start reached. Other isomers weren't searched for, and may lie lower. Thresholds of attachment aren't checked against measurements."], "members": [{"member": "e⁻ + SiHI → SiH⁻ + I", "ωB97M-V": 1.86, "PBE0-D3(BJ)": 1.71, "r²SCAN-D4": 1.57, "B2GP-PLYP-D3(BJ)": 1.84, "CCSD(T)": 1.69}, {"member": "e⁻ + SiHBrI → SiHBr⁻ + I", "ωB97M-V": 0.51, "PBE0-D3(BJ)": 0.72, "r²SCAN-D4": 0.73, "B2GP-PLYP-D3(BJ)": 0.7, "CCSD(T)": 0.51}, {"member": "e⁻ + SiHBr2I → SiHBr2⁻ + I", "ωB97M-V": 0.4, "PBE0-D3(BJ)": 0.59, "r²SCAN-D4": 0.6, "B2GP-PLYP-D3(BJ)": 0.57, "CCSD(T)": 0.45}], "agreement": {"margin": 0.05, "all methods": {"on_each_member's_sign": {"agree": 3, "disagree": 0}, "on_each_pair's_order": {"agree": 3, "disagree": 0}}, "PBE0-D3(BJ) against ωB97M-V": {"on_each_member's_sign": {"agree": 3, "disagree": 0}, "on_each_pair's_order": {"agree": 3, "disagree": 0}, "mean_difference": 0.0833, "mean_absolute_difference_as_percent_of_the_mean_size": 19.9, "mean_absolute_difference_in_changes_between_members_as_percent_of_their_mean_size": 24.7}, "r²SCAN-D4 against ωB97M-V": {"on_each_member's_sign": {"agree": 3, "disagree": 0}, "on_each_pair's_order": {"agree": 3, "disagree": 0}, "mean_difference": 0.0433, "mean_absolute_difference_as_percent_of_the_mean_size": 25.6, "mean_absolute_difference_in_changes_between_members_as_percent_of_their_mean_size": 34.9}, "B2GP-PLYP-D3(BJ) against ωB97M-V": {"on_each_member's_sign": {"agree": 3, "disagree": 0}, "on_each_pair's_order": {"agree": 3, "disagree": 0}, "mean_difference": 0.113, "mean_absolute_difference_as_percent_of_the_mean_size": 13.7, "mean_absolute_difference_in_changes_between_members_as_percent_of_their_mean_size": 14.4}, "CCSD(T) against ωB97M-V": {"on_each_member's_sign": {"agree": 3, "disagree": 0}, "on_each_pair's_order": {"agree": 3, "disagree": 0}, "mean_difference": -0.04, "mean_absolute_difference_as_percent_of_the_mean_size": 7.9, "mean_absolute_difference_in_changes_between_members_as_percent_of_their_mean_size": 15.1}}}]}